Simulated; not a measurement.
{"formula": "Co4N", "space_group": "Pm-3m", "property": "Bader charges", "method": {"name": "r²SCAN, with Bader's analysis of the density", "program": "our DFT code", "known_error": "In our tests on over 100 crystals, our DFT code's and VASP's mean charges of an element differed by 0.01 e in the median, and by about 0.3 e at most, in perchlorates, where our DFT code's match a calculation with all the electrons."}, "notes": ["Sites are numbered by element in the order of the structure's list, and are given only where an element's atoms differ by 0.05 e or more.", "A Bader charge is not an oxidation state: in a salt it's usually smaller, and in an alloy it also counts how the atoms share the space.", "Our own script averages the atoms' charges, and gives any maximum of the density on a bond between two like atoms of a non-metal or metalloid to those atoms.", "Electrons between the atoms, as in an electride, count as an atom's unless the density has a maximum there.", "The remaining notes are on the crystal's structure and ground state.", "r²SCAN can give a metal moments that are too large, or that the real one lacks, and can choose the wrong order.", "r²SCAN puts the magnetic metals Cr, Fe and Co too low in energy beside many of their compounds, so this crystal's energy above the hull may be too high."], "structure": {"cell": {"a": 3.704}, "sites": [["Co", "1a", 0, 0, 0], ["Co", "3c", 0, 0.5, 0.5], ["N", "1b", 0.5, 0.5, 0.5]], "relaxed_in": "r²SCAN", "starting_structure": "a calculated one from the Materials Cloud three-dimensional crystals database, as copied in the data set Massive Atomic Diversity"}, "values": {"mean_charges_e": {"Co": 0.34, "N": -1.38}, "charges_of_unlike_sites_e": {"Co1": 0.16, "Co2": 0.41}, "mean_basin_volumes_Å3": {"Co": 10.8, "N": 7.5}}, "ground_state": {"method": "r²SCAN", "program": "our DFT code", "energy_above_hull_meV_per_atom": 94, "magnetic_order": "ferromagnetic"}, "run_times": {"this_property": ["Our DFT code, r²SCAN single point with Bader charges (5 atoms, 13×13×13 k-mesh, spin-polarised): 31 s on 4 vCPUs (Intel Xeon)."]}}